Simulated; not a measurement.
{"formula": "La2Pd3Ge2", "space_group": "C2/m", "property": "electric field gradients and quadrupole couplings", "method": {"name": "r²SCAN", "program": "our DFT code", "known_error": "In our tests on 74 crystals, 83 quadrupole couplings of various elements lay typically 10% from the measured ones, and within 25% four times in five, though small ones can be far off."}, "notes": ["The gradients are for atoms at rest. Vzz is the tensor's principal value of largest size. A coupling is the size of eQVzz/h, for the isotope's tabulated quadrupole moment Q (Stone, IAEA, INDC(NDS)-0833, 2021). A site's number counts its element's sites in the structure's order."], "caution": "Some of these results are doubtful; see the notes after them.", "values": {"sites": {"La": {"Vzz_1e21_V_per_m2": 10.4, "asymmetry": 0.4, "Vzz_axis": "at 73° to its shortest bond (to Ge)", "isotope": "139La", "quadrupole_coupling_size_MHz": 51.7, "highest_NQR_line_MHz": 10.9}, "Pd1": {"Vzz_1e21_V_per_m2": 11.3, "asymmetry": 0.65, "isotope": "105Pd", "quadrupole_coupling_size_MHz": 180, "highest_NQR_line_MHz": 50.4}, "Pd2": {"Vzz_1e21_V_per_m2": -1.9, "asymmetry": 0.21, "isotope": "105Pd", "quadrupole_coupling_size_MHz": 30.3, "highest_NQR_line_MHz": 9.02}, "Ge": {"Vzz_1e21_V_per_m2": -8.18, "asymmetry": 0.23, "isotope": "73Ge", "quadrupole_coupling_size_MHz": 38.8, "highest_NQR_line_MHz": 6.44}}}, "structure": {"cell": {"a": 10.776, "b": 4.143, "c": 7.061, "beta": 113.21}, "sites": [["La", "4i", 0.3687, 0, 0.2361], ["Pd", "2a", 0, 0, 0], ["Pd", "4i", 0.1295, 0, 0.4308], ["Ge", "4i", 0.3473, 0, 0.7735]], "relaxed_in": "r²SCAN", "starting_structure": "a calculated one from the Alexandria database"}, "ground_state": {"method": "r²SCAN", "program": "our DFT code", "energy_above_hull_meV_per_atom": 88, "magnetic_order": "none"}, "notes_on_the_results": {"notes": ["The gradient at Pd1 and Pd2 is what is left of large parts that cancel. In our repeats of gradients over 0.3 × 10²¹ V/m² that passed our other checks, our DFT code's and VASP's sizes differed by over a quarter at 3 of 36 sites of Pd and 12 of 55 of Pt.", "At Pd1, Pd2 and Ge, a coarser mesh of k-points may change the gradient by up to a quarter, or by 0.04 × 10²¹ V/m² where it is small."]}, "run_times": {"this_property": ["Our DFT code, r²SCAN single point with electric field gradients, 2 runs (7 atoms): 17 s (1,323 k-points) and 30 s (2,800 k-points) on 16 vCPUs (AMD EPYC)."]}}